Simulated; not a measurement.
{"title": "A matched pair for the selective deposition of Ru: Ru(tmm)(CO)₃, with no inhibitor, on Rh(111) and on SiO₂", "precursor": "Ru(tmm)(CO)₃ [tricarbonyl(trimethylenemethane)ruthenium]", "co-reactant": "H₂ [hydrogen]", "series": ["Selective deposition: Ru(tmm)(CO)₃ [tricarbonyl(trimethylenemethane)ruthenium], with no inhibitor, on two surfaces. The first is each member in turn, and the second is amorphous SiO₂ with 4.1 OH per nm²", "Selective deposition: each precursor, with no inhibitor, on two surfaces. The first is bare Rh(111), and the second is amorphous SiO₂ with 4.1 OH per nm²"], "method": "Plane-wave PAW DFT, on periodic slabs. Learned potentials quenched any glass and proposed the poses and paths, and r²SCAN+rVV10 refined the lowest, so it gives the structures, bond lengths and charges. The other functionals' energies are single points on those structures, with hybrids only where the slab has a gap. A lower pose or path may exist, and only a few sorts of first reaction were searched.", "known_errors": "Such calculations failed our test of whether they predict a measured selectivity. A kinetic rule, which we fixed beforehand, turned their energies into a call of growth on one surface, on the other, or with no selectivity. It was right for 22 of 50 published cases (44%), where always saying “no selectivity” is right for 25. Of the 25 selective cases it got 6 and had 3 backwards, and it called 9 of the other 25 selective. Where all the functionals agreed it was right for 19 of 38. On 24 further cases it got 11, as does that same guess. This tests the slabs, the energies and that rule together, and says nothing of any one energy's accuracy. The simpler comparisons of rates that are given here weren't tested themselves, and neither they nor the methods' agreement should be read as a forecast of whether or where a film grows. Each surface is one small, ideal patch, which is taken to stay as it is. A rate is that of the most reactive site that was found, however scarce, so a face with few such sites can seem as reactive as one with many. Steps, grain boundaries, dirt, later reactions, the precursor's decomposition in the gas and the growth of nuclei are left out, so a ratio of first steps' rates isn't a film's selectivity. This method's transition states missed our check against measurements: r²SCAN+rVV10 put 18 of 19, mostly of small molecules on silicon and metals, lower against the gas than experiments do, and was off by 0.38 eV on average (76% of their mean size, or 3.7 decades in a rate at 250 °C), and rev-vdW-DF2 by 0.30 eV (59%). A second check judged r²SCAN+rVV10's mean errors by pass marks that we fixed beforehand. Its measurements are mostly of small molecules, and its desorptions mostly of weakly bound ones, near 200 K. The 55 free-energy barriers to desorption from metals were 22% off, mostly too high, which passes, but is no better than guessing one value for all (rev-vdW-DF2 was 30% off, mostly too low, and misses). Without Au and Ag r²SCAN+rVV10's error is 32%, which would miss. The 31 on bare oxides and graphite were 18% off, which passes (rev-vdW-DF2 was 29% off, and misses). The 20 prefactors of desorption were 1.5 decades off, mostly too high, which only just passes, but is no better than guessing one value for all. The 16 free-energy barriers to a first reaction on metals were 26% off, mostly too low, which misses (rev-vdW-DF2 was 26% off, mostly too low, and misses). The 14 free-energy barriers to a layer's decomposition on metals were 51% off, mostly too high, which misses, and is no better than guessing one value for all (rev-vdW-DF2 was 50% off, and misses). The worst was four times too high, in a perfect layer that left its fragments no free site, and 3 more layers gave no value. The 10 chances that a precursor reacts at a collision were 4.2 decades off, too high in 8, which misses, and is no better than guessing one value for all (rev-vdW-DF2 was 4.0 decades off, too high in 8, and misses). About half of those references are our estimates from the dose that saturates a face, whereas the calculation is for its best site. The 12 chances that H₂ or CH₄ reacts at a collision with a metal were 1.6 decades off, too high in 12, which passes (rev-vdW-DF2 was 1.0 decades off, too high in 10, and passes). The 43 full layers' densities were 27% off, which misses. On metals the outcome was right for 42 of 43 molecules that react on heating, and 18 of 27 that leave whole, which misses. Another 5 of its slowest cases hadn't ended. No rate was checked for a precursor of Mo, Ru or Hf, on a native oxide, or for any precursor on a layer. The SiO₂ slab isn't in its lowest form. The values here count from the slab as it was prepared, unless they say otherwise.", "definitions": "Energies are electronic ones, in eV, with no zero-point term. A binding energy, a top and a reaction energy count from the surface and the molecule apart, and are negative where they lie lower. A reaction's top is its highest saddle, or what stands in for one, and its products may lie higher still. Its barrier is that top above the whole molecule's bound state, as it's given. No barrier was searched between that state and the gas or a path's start, so the desorption barrier is taken as the binding's size. A reaction's values are those of the site where its path was followed, and its product may lie lower at another. A table of the fastest reaction's rates takes each method's own fastest at each temperature. A star marks what is bound to the surface, and ·H a molecule or ligand that has taken up a hydrogen.", "rates": {"about": "Rates are by transition-state theory, from each named method's energies on r²SCAN+rVV10's structures, with a value for each temperature. The spread is the range of the methods' logarithms. rev-vdW-DF2 and optB88-vdW are close kin, so their agreement shows little. Gases are ideal, with their translation, rigid rotation, symmetry number and spin. Calculated vibrations are r²SCAN+rVV10's harmonic ones, of the whole molecule and of the surface's light atoms that it engages. A small imaginary one counts as real, and any under 50 cm⁻¹ is raised to that. Estimated vibrations come from a rule of ours, which turns a gas's rigid motions into soft vibrations and is fitted to calculated ones, so their prefactors are only typical ones. On 919 calculated states, most of them outside that fit, it misses the free energy's thermal part by 12% on average (about 13-fold in a rate at 280 °C), and by far more with bulky ligands, so it's shifted to match a like calculated state where there is one. Where H₂ meets a precursor's fragment, the estimate for a top or an added product is instead the median of the like calculated ones, which misses those by 7% on average. Every site is taken to cover 0.2 nm², to match the calculated one, to ignore its neighbours and to trap each molecule that strikes it while it's empty. Desorption follows from that by detailed balance. “At once” marks a constant over kT/h, about 10¹³ s⁻¹, where this theory fails and no spread is given. A reaction's rate is how fast an unreacted site is converted for good, if that were its only reaction. A product can fall back until its by-product leaves, or until a further step uses it up, which is assumed to take a second. Only the time that a site spends unreacted is counted, so a rate can exceed that step's. A reaction with no barrier, whose product lies below the bound molecule, is taken straight from the gas, with no wait as that molecule, so its rate is an upper limit. An H atom that splits off an arriving molecule on a metal is assumed not to return. The rate includes the wait for a molecule, so it can't exceed the collisions, and methods that all reach that limit may still differ on the barrier. Tunnelling, other conformers and a weakly bound molecule's free gliding are left out, so the spread isn't the whole error. These are single steps on an ideal face, and not rates of growth.", "celsius": [150, 250, 350], "pressures_Pa": {"precursor": 10, "co-reactant": 100}}, "surfaces": {"Rh(111)": {"is": "bare Rh(111)", "note": "In r²SCAN+rVV10 this slab is slightly lower with weak magnetic moments, which are probably an artefact of the functional.", "work_function_eV": {"r²SCAN+rVV10": 5.22}}, "SiO₂": {"is": "amorphous SiO₂ with 4.1 OH per nm²", "note": "This is one patch of 1.5 nm² of one glass, whose sites differ from each other and from other patches'. It has strained small rings, and hollows about 5 Å deep.", "its_form_here": "These are the values of another form of the surface, 0.02 eV below the prepared one in r²SCAN+rVV10, to which it relaxed once a molecule was taken off.", "slab's_band_edges_from_the_vacuum_eV": {"r²SCAN+rVV10": {"highest_filled": -7.92, "lowest_empty": -1.73}, "HSE06-D3(BJ)": {"highest_filled": -8.86, "lowest_empty": -1.55}}}}, "precursor_on_the_clean_surfaces": {"Rh(111)": {"cell": "0.99 nm², 64 atoms before the gas, 3×3 k-points and 540 eV", "doubts": ["Some of these results are doubtful; see the notes after them."], "whole_molecule": {"held_by": "3 bonds between its C and the face's Rh and 3 bonds between its Ru and the face's Rh", "shortest_distances_Å": {"its C to the face's Rh": 1.91, "its Ru to the face's Rh": 2.75}, "its_most_stretched_bond": "Ru–C, by 11%", "bader_charge_of_the_bound_molecule_e": -0.37, "binding_energy_eV": {"r²SCAN+rVV10": -3.42, "rev-vdW-DF2": -2.85, "optB88-vdW": -2.8, "spread": "0.62 eV (18%)"}, "vibrations": "calculated", "desorption": {"log10_prefactor_per_second_at_250_C": 19.3, "log10_rate_constant_per_second": {"r²SCAN+rVV10": [-20.4, -12.8, -7.7], "rev-vdW-DF2": [-13.7, -7.4, -3.1], "optB88-vdW": [-13.1, -6.9, -2.7], "spread": [7.3, 5.9, 5.0]}}}, "fastest_reaction_by_r²SCAN+rVV10_at_250_C": {"equation": "Ru(tmm)(CO)₃ → C₇H₅O₃Ru* + H*, by C–H scission", "doubts": ["Some of these results are doubtful; see the notes after them."], "sort": "scission of one of its C–H bonds", "lengths_at_its_top_Å": {"C–H, parting": 1.59}, "bader_charge_of_the_gas's_atoms_at_its_end_e": -0.76, "barrier_eV": "Its top lies below the bound state that is given.", "top_eV": {"r²SCAN+rVV10": -3.52, "rev-vdW-DF2": -2.87, "optB88-vdW": -2.65, "spread": "0.87 eV (25%)"}, "reaction_energy_eV": {"r²SCAN+rVV10": -4.17, "rev-vdW-DF2": -3.52, "optB88-vdW": -3.31, "spread": "0.86 eV (21%)"}, "vibrations": "calculated", "notes_on_the_results": {"doubts": ["In its product's settled form a further bond (Ru–C) is 40% longer than in the gas, and so has all but parted.", "Its reaction energy is that of a lower form of the product, to which no way was calculated."]}}, "log10_rate_of_the_fastest_reaction_per_site_per_second": {"r²SCAN+rVV10": [4.2, 4.2, 4.1], "rev-vdW-DF2": [4.2, 4.2, 4.1], "optB88-vdW": [4.2, 4.2, 4.1], "spread": [0.0, 0.0, 0.0]}, "other_reactions": [{"equation": "Ru(tmm)(CO)₃ → Ru(tmm)(CO)₂* + CO*", "notes_on_the_results": {"doubts": ["No path was found."]}}], "notes_on_the_results": {"doubts": ["One of its paths starts from a minimum at about -3.8 eV in r²SCAN+rVV10, which lies below the bound molecule but wasn't counted as whole. A molecule that settles there is held more firmly, and may face higher barriers, than is given.", "No result was reached for scission of its Ru–CO bond, which might be fast."]}}, "SiO₂": {"cell": "1.45 nm², 101 atoms before the gas, 1×1 k-points and 540 eV", "whole_molecule": {"held_by": "1 hydrogen bond between its O and the face's H", "shortest_distances_Å": {"its O to the face's H": 2.04}, "bader_charge_of_the_bound_molecule_e": 0.04, "binding_energy_eV": {"rev-vdW-DF2": -0.73, "optB88-vdW": -1.06, "HSE06-D3(BJ)": -0.93, "ωB97M-V": -0.89}, "vibrations": "calculated", "desorption": {"log10_prefactor_per_second_at_250_C": 17.6, "log10_rate_constant_per_second": {"r²SCAN+rVV10": [8.8, 10.5, 11.6], "rev-vdW-DF2": [10.3, 11.7, 12.7], "optB88-vdW": [6.3, 8.5, 9.9], "HSE06-D3(BJ)": [7.9, 9.8, 11.0], "ωB97M-V": [8.4, 10.2, 11.4], "spread": [4.0, 3.2, 2.8]}}}, "fastest_reaction_by_r²SCAN+rVV10_at_250_C": {"equation": "O–H* + Ru(tmm)(CO)₃ → O–Ru(CO)₃(tmm·H)*", "doubts": ["Some of these results are doubtful; see the notes after them."], "sort": "addition of the face's O–H to its tmm ligand and its Ru", "lengths_at_its_top_Å": {"O–H, parting": 1.51, "H–C, forming": 1.3, "Ru–O, forming": 3.41}, "bader_charge_of_the_gas's_atoms_at_its_end_e": 0.73, "barrier_eV": {"r²SCAN+rVV10": 1.03, "rev-vdW-DF2": 0.96, "optB88-vdW": 0.96, "HSE06-D3(BJ)": 1.05, "ωB97M-V": 1.02, "spread": "0.09 eV (9%)"}, "top_eV": {"r²SCAN+rVV10": 0.17, "rev-vdW-DF2": 0.24, "optB88-vdW": -0.1, "HSE06-D3(BJ)": 0.12, "ωB97M-V": 0.13, "spread": "0.34 eV (200%)"}, "reaction_energy_eV": {"r²SCAN+rVV10": -1.23, "rev-vdW-DF2": -1.05, "optB88-vdW": -1.39, "HSE06-D3(BJ)": -1.19, "ωB97M-V": -1.33, "spread": "0.34 eV (28%)"}, "vibrations": "calculated", "log10_prefactor_per_second_at_250_C": 12.0, "notes_on_the_results": {"doubts": ["By r²SCAN+rVV10 at 250 °C its product mostly falls back, so its rate rests on the assumed further step, and would be higher if that is quicker.", "Its reaction energy is that of a lower form of the product, to which no way was calculated."]}}, "log10_rate_of_the_fastest_reaction_per_site_per_second": {"r²SCAN+rVV10": [-3.4, -3.8, -5.5], "rev-vdW-DF2": [-4.3, -5.5, -6.9], "optB88-vdW": [-0.3, -2.2, -4.2], "HSE06-D3(BJ)": [-2.8, -4.1, -5.8], "ωB97M-V": [-3.0, -3.0]}, "other_reactions": [{"equation": "Ru(tmm)(CO)₃ → Ru(tmm)(CO)₂* + CO", "doubts": ["Some of these results are doubtful; see the notes after them."], "r²SCAN+rVV10": {"top_eV": 1.03, "reaction_energy_with_the_by_product_in_the_gas_eV": 0.93}, "notes_on_the_results": {"doubts": ["Its saddle is very loose, or another motion's."]}}]}}, "co_reactant_on_the_clean_surface": {"Rh(111)": {"cell": "0.99 nm², 64 atoms before the gas, 3×3 k-points and 510 eV", "doubts": ["Some of these results are doubtful; see the notes after them."], "whole_molecule": {"held_by": "2 bonds between its H and the face's Rh", "shortest_distances_Å": {"its H to the face's Rh": 1.63}, "its_most_stretched_bond": "H–H, by 31%", "bader_charge_of_the_bound_molecule_e": 0.01, "binding_energy_eV": {"r²SCAN+rVV10": -0.64, "rev-vdW-DF2": -0.45, "optB88-vdW": -0.37, "spread": "0.27 eV (42%)"}, "vibrations": "calculated", "desorption": {"log10_prefactor_per_second_at_250_C": 14.1, "log10_rate_constant_per_second": {"r²SCAN+rVV10": [7.0, 8.4, 9.3], "rev-vdW-DF2": [9.2, 10.2, 10.8], "optB88-vdW": [10.2, 11.0, 11.5], "spread": [3.2, 2.6, 2.2]}}}, "fastest_reaction_by_r²SCAN+rVV10_at_250_C": {"equation": "H₂ → H* + H*", "doubts": ["Some of these results are doubtful; see the notes after them."], "sort": "scission of its H–H bond", "bader_charge_of_the_gas's_atoms_at_its_end_e": -0.37, "reaction_energy_eV": {"r²SCAN+rVV10": -1.24, "rev-vdW-DF2": -1.01, "optB88-vdW": -0.87, "spread": "0.37 eV (30%)"}, "vibrations": "calculated", "notes_on_the_results": {"doubts": ["No barrier was found on the path to its product. By r²SCAN+rVV10 at 250 °C its H could return within a second, so its rate holds only if that H is carried off."]}}, "log10_rate_of_the_fastest_reaction_per_site_per_second": {"r²SCAN+rVV10": [6.3, 6.2, 6.2], "rev-vdW-DF2": [6.3, 6.2, 6.2], "optB88-vdW": [6.3, 6.2, 6.2], "spread": [0.0, 0.0, 0.0]}, "notes_on_the_results": {"doubts": ["The bound molecule has a bond far longer than in the gas (H–H, by 31%), so it's only loosely called whole."]}}}, "comparison": {"about": "These are calculated steps on ideal slabs, and no forecast of whether or where a film grows, even where the methods agree. A rule that we built on such steps called 22 of 50 published cases of selective deposition rightly (44%), where always saying “no selectivity” gets 25. What follows comes from the same states as the rates above. The precursor's uptake is how often an empty site gains it for at least a second. Where the bound molecule stays that long, every collision is assumed to count, less any that a calculated saddle before that state turns back. Otherwise it's the collisions times the chance of its likeliest reaction that leaves its central atom there. It has a range where a product can fall back or carry that atom off, or where the whole molecule, if it ignored its neighbours, would fill most sites but leaves within a second, as the further step that uses that state up takes a second or no time. Where r²SCAN+rVV10 has a by-product leave within that second, its calculated exit is the further step, and gives no range.", "log10_of_the_precursor's_uptake_on_Rh(111)_over_that_on_SiO₂": {"r²SCAN+rVV10": [7.6, 8.0, "7.0 to 9.6"], "rev-vdW-DF2": [8.5, "7.9 to 9.6", "7.5 to 11.0"], "optB88-vdW": [4.5, "4.7 to 6.4", "4.8 to 8.3"], "spread": [4.0, 3.3, 2.7]}, "at_250_C": "By r²SCAN+rVV10, on Rh(111) the precursor binds by 3.4 eV and stays, and is assumed to be taken up at every collision, which is an upper limit, as any barrier on its way in is left out. On SiO₂ the precursor is taken up by reacting (O–H* + Ru(tmm)(CO)₃ → O–Ru(CO)₃(tmm·H)*), at about 10^-4 s⁻¹. Its calculated uptake is at least tenfold faster on Rh(111) by all 3 methods."}, "run_times": {"about": "Measured hours of all the calculations that this pair draws on, most of which other records share. A card is a GPU.", "programs": ["dft", "dft", "PET-MAD-S 1.6.0", "dft-python", "simple-dftd3 1.7"], "r²SCAN+rVV10": {"core_hours": 1342.26, "card_hours": 0.11}, "rev-vdW-DF2": {"core_hours": 53.86}, "optB88-vdW": {"core_hours": 48.95}, "HSE06-D3(BJ)": {"core_hours": 5.19, "card_hours": 0.09}, "ωB97M-V": {"core_hours": 29.33, "card_hours": 0.23}, "searches, and other runs": {"core_hours": 233.8, "card_hours": 0.19}}}